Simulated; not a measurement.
{"formula": "Ce5Ho3N8", "space_group": "R-3m", "property": "relaxed structure and formation energy", "method": {"name": "r²SCAN", "program": "our DFT code", "known_error": "On compounds of trivalent lanthanides with 4f in the core in our tests, it missed measured volumes by 1.5% and five formation enthalpies by 0.1 eV per atom on average. Its competing phases and elements may have used any of our builds. Put on one zero, their energies agreed within 0.13 meV per atom in nine of ten, but about one magnetic run in fifty ended in another state."}, "notes": ["A learned potential took the relaxation's first steps, and DFT finished it. No distortion of lower symmetry was looked for, except any that an order of spins or orbitals brings, so the crystal may be unstable against one.", "The hull is built from a list of measured and predicted phases of these elements, in the same method. Most of those were relaxed by a learned potential and then loosely by DFT, which in a few left the potential's cell as it was.", "The states at the Fermi level are averaged over about 0.1 eV.", "A label such as Ce1 counts that element's sites, in the structure's order.", "Our list of phases has no other structure of this formula, so none was compared.", "Ho is calculated as trivalent, with its 4f electrons held in the core, so their moment and levels are left out. Its PAW file is pslibrary's, regenerated with an added f projector that was set by agreement with VASP.", "Holding 4f in the core leaves false steps in formation energy from one lanthanide to the next. The energy above the hull mostly cancels these steps. r²SCAN leaves the 4f electron of trivalent Ce at the Fermi level, which can make an insulator a metal. A partly filled 4f shell has several states in r²SCAN, and a calculation can end in one that is up to 0.1 eV per atom above the lowest. A frozen 4f shell overstates the lanthanides' contraction.", "r²SCAN can give a metal moments that are too large, or that the real one lacks, and can choose the wrong order.", "The moment on Ce is the spin alone, without the orbital moment, which opposes the spin and is usually larger."], "caution": "Some of these results are doubtful; see the notes after them.", "values": {"formation_energy_eV_per_atom": -1.803, "energy_above_hull_meV_per_atom": 25, "band_gap_eV": 0.0, "states_at_fermi_level_per_eV_per_atom": 0.73, "unenhanced_sommerfeld_coefficient_mJ_per_K2_per_mol_of_atoms": 1.73, "density_g_per_cm3": 8.72, "volume_Å3_per_atom": 15.56, "magnetic_order_without_the_4f_moments_of_Ho": "antiferromagnetic", "kind_of_order_is_decided_in_this_method": false, "net_moment_without_the_4f_moments_of_Ho_μB_per_formula_unit": 0.0, "dimensions_of_bonding": 3, "is_polar": false, "nearest_neighbours_Å": {"Ho–N": 2.46, "Ce–N": 2.49}, "neighbours": {"Ce1": "6 N at 2.49 Å, 6 Ho at 3.53 Å and 6 Ce at 3.54 Å [CeN₆ octahedron]", "Ce2": "6 N at 2.50 Å, 6 Ce at 3.53 Å and 6 Ho at 3.54 Å [CeN₆ octahedron]", "Ce3": "6 N (2 at 2.52 and 4 at 2.53 Å), 8 Ce (6 at 3.53 and 2 at 3.54 Å) and 4 Ho at 3.54 Å [CeN₆ octahedron]", "Ho": "6 N (4 at 2.46 and 2 at 2.48 Å), 8 Ce (2 at 3.53 and 6 at 3.54 Å) and 4 Ho at 3.53 Å [HoN₆ octahedron]", "N1": "3 Ho at 2.48 Å and 3 Ce at 2.52 Å", "N2": "2 Ho at 2.46 Å and 4 Ce (1 at 2.49, 1 at 2.50 and 2 at 2.53 Å)"}, "lowest_mixture_of_other_formulas": [{"formula": "CeN", "space_group": "Fm-3m", "share_of_atoms": 0.625, "formation_energy_eV_per_atom": -1.7, "structure_is_from": "the Materials Project"}, {"formula": "HoN", "space_group": "Fm-3m", "share_of_atoms": 0.375, "formation_energy_eV_per_atom": -2.043, "structure_is_from": "the Materials Project"}], "energy_above_that_mixture_meV_per_atom": 25}, "structure": {"cell": {"a": 7.054, "c": 17.339}, "sites": [["Ce", "3a", 0, 0, 0], ["Ce", "3b", 0, 0, 0.5], ["Ce", "9d", 0.5, 0, 0.5], ["Ho", "9e", 0.5, 0, 0], ["N", "6c", 0, 0, 0.2521], ["N", "18h", 0.1645, 0.8355, 0.5857]], "relaxed_in": "r²SCAN", "before_relaxation": {"source": "a calculated one from the Alexandria database", "space_group": "R-3m", "cell": {"a": 7.044, "c": 17.284}, "sites": [["Ce", "3a", 0, 0, 0], ["Ce", "3b", 0, 0, 0.5], ["Ce", "9d", 0.5, 0, 0.5], ["Ho", "9e", 0.5, 0, 0], ["N", "6c", 0, 0, 0.2509], ["N", "18h", 0.1653, 0.8347, 0.5848]]}}, "notes_on_the_results": {"notes": ["Through their 6 N, Ce1 and Ce2 each share edges with 6 Ce and 6 Ho, and corners with 6 Ce (Ce–N–Ce 178°). Through its 6 N, Ce3 shares edges with 8 Ce and 4 Ho, and corners with 6 Ho. Through its 6 N, Ho shares edges with 8 Ce and 4 Ho, and corners with 6 Ce.", "The formation energy is relative to fcc Ce, hcp Ho (taken without spin, though weak 5d moments would lower that metal by about 20 meV per atom in r²SCAN with 4f frozen) and N₂ molecules.", "The magnetic order is undecided, since the lowest states are too close to rank with confidence."]}, "run_times": {"relaxation_and_ground_state": ["The learned potential PET-OMat, first guess at the structure, which DFT may not use (16 atoms): 8 s on 4 vCPUs (AMD EPYC).", "Our DFT code, r²SCAN single point, 10 runs (16 atoms): from 9 s (5×5×5 k-mesh, light settings) to 14 s (5×5×5 k-mesh, spin-polarised, light settings) on 4 vCPUs (AMD EPYC), summing to 1.9 min.", "Our DFT code, r²SCAN single point, 16 runs (spin-polarised): from 7 s (16 atoms, 5×5×5 k-mesh, light settings) to 31 s (32 atoms, 196 k-points) on 16 vCPUs (AMD EPYC), summing to 3.7 min.", "Our DFT code, r²SCAN relaxation (16 atoms, 196 k-points, spin-polarised, 6 steps): 16 s on 16 vCPUs (AMD EPYC).", "Our DFT code, r²SCAN single point with band energies (32 atoms, 196 k-points, bands at 68 k-points, spin-polarised): 2.4 min on 16 vCPUs (Intel Xeon).", "Together these used 1.8 vCPU-hours."]}}